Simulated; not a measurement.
{"material": "ZrO2 with uncompensated vacancies on 6.25% of the O sites, stress-free", "wanted": "its permittivity, stiffness and piezoelectric constants", "series": ["ZrO2 with n uncompensated anion vacancies, in a cell of 32 formula units, stress-free: the number n changes", "Fluorite oxides with 4 uncompensated anion vacancies, in a cell of 32 formula units, stress-free: the host changes"], "method": "Plane-wave PAW DFT in our DFT code, at 0 K, in a neutral periodic cell of 32 formula units, Zr32O60, with a smooth cutoff centred at 570 eV (510 in HSE06). Structures were searched with the learned potential PET-MAD, and relaxed on the forces of r²SCAN+rVV10. Vacancies and guest anions are on the lowest sites that a search of each stress-free phase found. The search for the tetragonal phase leans against forms in which Hf and Zr lose their eighth bond, so such a form can lie lower. The cell's edges are relaxed and its angles held, but for the monoclinic one. Values in r²SCAN, PBEsol, LDA and HSE06 are each relaxed again in that functional, on its own lattice. Gaps are between the last filled and the first empty level on four k-points that include Γ, after a search for lower electronic states. Optical permittivities and Born charges are by perturbation theory, on k-points that our DFT code refines. The ions' harmonic response, the stiffness and the Berry phases are by finite differences on the k-point (¼, ¼, ¼), and in HSE06 on those four points.", "definitions": "Permittivities are relative and at fixed strain, stiffnesses are at fixed field, and piezoelectric constants are the proper ones. All are those of one domain, with no part from moving walls, hopping defects or a change of phase. Axes 1, 2 and 3 are x, y and z, which lie along or near each cell's a, b and c. In the polar phase a is the long axis, and c points along the polarisation as counted from the fluorite structure. The tetragonal phase has a cell like the fluorite's, and its fourfold axis is that of its largest shift, which is usually a. d33f is along c, with the plane across it clamped. A mean is a third of the trace. The effective polar frequency is that at which one vibration with all the Born charges' strength would give the ions' part of the permittivity. The shifts are means along axis 3, for a field or a strain along it, and linearity is tested only there. Coordinations are Hoppe's effective ones.", "known_errors": ["Mean errors of r²SCAN+rVV10 against measurements at room temperature, with marks that were set beforehand: monoclinic and polar fluorites' static permittivity, 17% on 4 values (mark 25%); bulk yttria-stabilised zirconia's static permittivity, 21% on 4 values (mark 20%) and 44% on 1 change with doping, which misses; doped tetragonal and cubic films' static permittivity, 41% on 6 values (mark 25%), which misses; yttria-stabilised zirconia's optical permittivity, 9% on 1 value (mark 10%).", "For HfO2 and its alloys alone, the sizes were off by these amounts: static permittivity −31 to +145% (8 values).", "For ZrO2 and its alloys alone, the sizes were off by these amounts: static permittivity −11 to +27% (6 values); optical permittivity +9% (1 value).", "Laboratories differ by up to about half on these permittivities. Stiffnesses, piezoelectric constants, strained films and uncompensated vacancies weren't checked against measurements.", "Against denser k-meshes, in one or two doped cells, the semilocal permittivities, stiffnesses and e33 moved by 0.2% at most, and the shears' e by under 2%, but the one k-point splits tetragonal HfO2's two equal principal values by up to 6%.", "In 16 polar cells VASP, along our DFT code's patterns of shifts, differed on average by 2.9% in the ions' part of ε33, 3.7% in e33 and 0.6% in C33.", "In 3 doped hafnias, the standard deviation between two or three quasi-random arrangements was 0 to 2% in the monoclinic phase's mean static permittivity, 1 to 5% in the polar one's, 18 to 39% in the tetragonal one's and 7 to 43% in e33.", "In 5 doped zirconias, the standard deviation between two or three quasi-random arrangements was 0 to 1% in the monoclinic phase's mean static permittivity, 1 to 10% in the polar one's, 2 to 7% in the tetragonal one's and 3 to 32% in e33."], "doubts": ["Some of these results are doubtful; see the notes after them."], "phases": {"polar orthorhombic (Pca2₁)": {"mean_static_permittivity": {"r²SCAN+rVV10": 25.0, "r²SCAN": 25.8, "PBEsol": 26.2, "LDA": 24.7, "HSE06": 24.6}, "static_permittivity_11_22_33": {"r²SCAN+rVV10": [22.2, 26.3, 26.6], "r²SCAN": [22.6, 27.2, 27.4], "PBEsol": [23.6, 28.1, 27.0], "LDA": [22.3, 26.3, 25.4], "HSE06": [21.5, 26.0, 26.4]}, "mean_optical_permittivity": {"r²SCAN+rVV10": 6.02, "r²SCAN": 6.0, "PBEsol": 6.75, "LDA": 6.8, "HSE06": 5.47}, "e33_C_per_m2": {"r²SCAN+rVV10": -2.48, "r²SCAN": -2.2, "PBEsol": -2.34, "LDA": -2.65, "HSE06": -2.04}, "e31_C_per_m2": {"r²SCAN+rVV10": -1.33, "r²SCAN": -1.48, "PBEsol": -1.2, "LDA": -1.01, "HSE06": -1.57}, "e32_C_per_m2": {"r²SCAN+rVV10": -1.76, "r²SCAN": -1.71, "PBEsol": -1.64, "LDA": -1.6, "HSE06": -1.64}, "e15_C_per_m2": {"r²SCAN+rVV10": -0.19, "r²SCAN": -0.22, "PBEsol": -0.2, "LDA": -0.16, "HSE06": -0.24}, "e24_C_per_m2": {"r²SCAN+rVV10": 0.68, "r²SCAN": 0.69, "PBEsol": 0.72, "LDA": 0.71, "HSE06": 0.62}, "d33_pm_per_V": {"r²SCAN+rVV10": -7.4, "r²SCAN": -5.8, "PBEsol": -7.4, "LDA": -9.5, "HSE06": -4.8}, "d31_pm_per_V": {"r²SCAN+rVV10": -0.5, "r²SCAN": -1.6, "PBEsol": -0.1, "LDA": 1.2, "HSE06": -2.3}, "d32_pm_per_V": {"r²SCAN+rVV10": -2.5, "r²SCAN": -2.4, "PBEsol": -2.4, "LDA": -2.1, "HSE06": -2.0}, "d15_pm_per_V": {"r²SCAN+rVV10": -2.2, "r²SCAN": -2.6, "PBEsol": -2.3, "LDA": -1.7, "HSE06": -2.8}, "d24_pm_per_V": {"r²SCAN+rVV10": 7.8, "r²SCAN": 8.2, "PBEsol": 9.0, "LDA": 8.3, "HSE06": 7.1}, "d33f_pm_per_V": {"r²SCAN+rVV10": -8.55, "r²SCAN": -7.23, "PBEsol": -8.41, "LDA": -9.8, "HSE06": -6.25}, "C11_C22_C33_GPa": {"r²SCAN+rVV10": [360, 353, 290], "r²SCAN": [347, 354, 305], "PBEsol": [350, 340, 278], "LDA": [376, 354, 271], "HSE06": [348, 371, 327]}, "C23_C13_C12_GPa": {"r²SCAN+rVV10": [108, 105, 150], "r²SCAN": [110, 101, 141], "PBEsol": [108, 107, 149], "LDA": [112, 118, 166], "HSE06": [116, 100, 140]}, "C44_C55_C66_GPa": {"r²SCAN+rVV10": [86, 90, 126], "r²SCAN": [84, 84, 121], "PBEsol": [80, 86, 121], "LDA": [85, 95, 131], "HSE06": [88, 84, 123]}, "Hill_bulk_and_shear_moduli_GPa": {"r²SCAN+rVV10": [190, 102], "r²SCAN": [189, 100], "PBEsol": [186, 97], "LDA": [195, 101], "HSE06": [194, 104]}, "gap_eV": {"r²SCAN+rVV10": 1.4, "r²SCAN": 1.38, "PBEsol": 1.08, "LDA": 1.05, "HSE06": 1.98}, "lattice_constants_A": {"r²SCAN+rVV10": [5.268, 5.065, 5.039], "r²SCAN": [5.28, 5.077, 5.058], "PBEsol": [5.253, 5.054, 5.025], "LDA": [5.213, 5.021, 4.98], "HSE06": [5.26, 5.061, 5.049]}, "what_explains_them_in_r²SCAN+rVV10": {"volume_per_cation_site_A3": 33.61, "density_g_per_cm3": 5.989, "by_element": {"Zr": {"coordination": 6.3, "bond_A": 2.141, "bader_charge_e": 2.53, "mean_born_charge_e": 5.2, "shift_against_O_pm_per_MV_per_cm": 0.89, "shift_against_O_pm_per_percent_of_strain": -1.73}, "O": {"coordination": 3.4, "bond_A": 2.139, "bader_charge_e": -1.35, "mean_born_charge_e": -2.77}}, "largest_shear_stress_that_the_held_shape_leaves_GPa": 0.3, "anions'_mean_polar_shift_A": 0.328, "vacancies'_and_guest_anions'_sites": [{"what": "anion vacancy", "bonded_sites": ["Zr", "Zr", "Zr", "Zr"], "nearest_vacancy_A": 3.5}, {"what": "anion vacancy", "bonded_sites": ["Zr", "Zr", "Zr", "Zr"], "nearest_vacancy_A": 3.5}, {"what": "anion vacancy", "bonded_sites": ["Zr", "Zr", "Zr", "Zr"], "nearest_vacancy_A": 5.7}, {"what": "anion vacancy", "bonded_sites": ["Zr", "Zr", "Zr", "Zr"], "nearest_vacancy_A": 5.7}], "effective_polar_frequency_per_cm": 317, "ions'_part_of_the_permittivity_33": {"linear": 20.9, "between fields of ±1 MV/cm": 20.8}, "with_the_ions_clamped": {"e33_C_per_m2": 0.66, "C33_GPa": 383}, "ions'_part_of_e33_C_per_m2": {"linear": -3.14, "between strains of ±0.5%": -3.15}}}, "tetragonal (P4₂/nmc)": {"mean_static_permittivity": {"r²SCAN+rVV10": 43.8, "r²SCAN": 48.5, "PBEsol": 48.0, "LDA": 39.9, "HSE06": 45.0}, "static_permittivity's_principal_values": {"r²SCAN+rVV10": [19.2, 55.8, 56.4], "r²SCAN": [19.1, 62.8, 63.6], "PBEsol": [20.8, 61.1, 62.0], "LDA": [21.2, 49.0, 49.5], "HSE06": [19.0, 57.9, 57.9]}, "mean_optical_permittivity": {"r²SCAN+rVV10": 6.27, "r²SCAN": 6.22, "PBEsol": 7.09, "LDA": 7.34, "HSE06": 5.7}, "Hill_bulk_and_shear_moduli_GPa": {"r²SCAN+rVV10": [194, 77]}, "gap_eV": {"r²SCAN+rVV10": 0.99, "r²SCAN": 1.01, "PBEsol": 0.7, "LDA": 0.56, "HSE06": 1.56}, "lattice_constants_A": {"r²SCAN+rVV10": [5.176, 5.07, 5.07], "r²SCAN": [5.198, 5.081, 5.081], "PBEsol": [5.152, 5.057, 5.057], "LDA": [5.091, 5.02, 5.02], "HSE06": [5.174, 5.062, 5.062]}, "share_of_Hf_and_Zr_with_eight_bonds_of_those_that_vacancies_allow": {"r²SCAN+rVV10": 1.0, "r²SCAN": 1.0, "PBEsol": 1.0, "LDA": 1.0, "HSE06": 1.0}, "what_explains_them_in_r²SCAN+rVV10": {"volume_per_cation_site_A3": 33.26, "density_g_per_cm3": 6.052, "by_element": {"Zr": {"coordination": 6.4, "bond_A": 2.158, "bader_charge_e": 2.55, "mean_born_charge_e": 5.24, "shift_against_O_pm_per_MV_per_cm": 1.95}, "O": {"coordination": 3.4, "bond_A": 2.157, "bader_charge_e": -1.36, "mean_born_charge_e": -2.79}}, "anions'_mean_tetragonal_shift_along_a_b_c_A": [0.25, 0.0, 0.0], "vacancies'_and_guest_anions'_sites": [{"what": "anion vacancy", "bonded_sites": ["Zr", "Zr", "Zr", "Zr"], "nearest_vacancy_A": 4.4}, {"what": "anion vacancy", "bonded_sites": ["Zr", "Zr", "Zr", "Zr"], "nearest_vacancy_A": 4.4}, {"what": "anion vacancy", "bonded_sites": ["Zr", "Zr", "Zr", "Zr"], "nearest_vacancy_A": 4.4}, {"what": "anion vacancy", "bonded_sites": ["Zr", "Zr", "Zr", "Zr"], "nearest_vacancy_A": 4.4}], "effective_polar_frequency_per_cm": 226, "ions'_part_of_the_permittivity_33": {"linear": 49.5, "between fields of ±1 MV/cm": 49.5}}}, "monoclinic (P2₁/c)": {"mean_static_permittivity": {"r²SCAN+rVV10": 20.5, "r²SCAN": 20.7, "PBEsol": 21.9, "LDA": 21.1, "HSE06": 19.5}, "static_permittivity's_principal_values": {"r²SCAN+rVV10": [16.6, 21.6, 23.1], "r²SCAN": [16.9, 21.8, 23.4], "PBEsol": [17.7, 23.1, 24.9], "LDA": [17.1, 22.2, 23.9], "HSE06": [16.3, 20.2, 22.0]}, "mean_optical_permittivity": {"r²SCAN+rVV10": 6.24, "r²SCAN": 6.21, "PBEsol": 7.21, "LDA": 7.35, "HSE06": 5.55}, "Hill_bulk_and_shear_moduli_GPa": {"r²SCAN+rVV10": [154, 87]}, "gap_eV": {"r²SCAN+rVV10": 0.85, "r²SCAN": 0.86, "PBEsol": 0.53, "LDA": 0.47, "HSE06": 1.42}, "lattice_constants_A": {"r²SCAN+rVV10": [5.268, 5.121, 5.229], "r²SCAN": [5.312, 5.148, 5.22], "PBEsol": [5.271, 5.118, 5.209], "LDA": [5.212, 5.074, 5.181], "HSE06": [5.306, 5.143, 5.192]}, "what_explains_them_in_r²SCAN+rVV10": {"angles_deg": [90.0, 90.0, 98.9], "volume_per_cation_site_A3": 34.84, "density_g_per_cm3": 5.778, "by_element": {"Zr": {"coordination": 6.3, "bond_A": 2.139, "bader_charge_e": 2.53, "mean_born_charge_e": 5.09, "shift_against_O_pm_per_MV_per_cm": 0.54}, "O": {"coordination": 3.4, "bond_A": 2.139, "bader_charge_e": -1.35, "mean_born_charge_e": -2.71}}, "vacancies'_and_guest_anions'_sites": [{"what": "anion vacancy", "bonded_sites": ["Zr", "Zr", "Zr", "Zr"], "nearest_vacancy_A": 4.3}, {"what": "anion vacancy", "bonded_sites": ["Zr", "Zr", "Zr"], "nearest_vacancy_A": 4.3}, {"what": "anion vacancy", "bonded_sites": ["Zr", "Zr", "Zr"], "nearest_vacancy_A": 4.0}, {"what": "anion vacancy", "bonded_sites": ["Zr", "Zr", "Zr", "Zr"], "nearest_vacancy_A": 4.0}], "effective_polar_frequency_per_cm": 359, "ions'_part_of_the_permittivity_33": {"linear": 15.1, "between fields of ±1 MV/cm": 15.1}}}}, "changes": {"from": "ZrO2, stress-free", "the polar phase's mean static permittivity": {"r²SCAN+rVV10": 0.0, "r²SCAN": 0.0, "PBEsol": -0.2, "LDA": 0.2, "HSE06": -0.2, "methods_agree_on_the_sign": "too close to tell"}, "the polar phase's e33, in C/m²": {"r²SCAN+rVV10": -0.82, "r²SCAN": -0.72, "PBEsol": -0.78, "LDA": -0.87, "HSE06": -0.63, "methods_agree_on_the_sign": "yes"}, "the polar phase's d33 with its plane clamped, in pm/V": {"r²SCAN+rVV10": -4.12, "r²SCAN": -3.33, "PBEsol": -4.12, "LDA": -5.04, "HSE06": -2.69, "methods_agree_on_the_sign": "yes"}, "the tetragonal phase's mean static permittivity": {"r²SCAN+rVV10": -4.9, "r²SCAN": -8.3, "PBEsol": -3.5, "LDA": -0.3, "HSE06": -7.3, "methods_agree_on_the_sign": "too close to tell"}, "the monoclinic phase's mean static permittivity": {"r²SCAN+rVV10": 0.7, "r²SCAN": 0.6, "PBEsol": 1.3, "LDA": 1.6, "HSE06": 0.3, "methods_agree_on_the_sign": "yes"}}, "r²SCAN+rVV10_structure_of_the_polar_phase": {"cell_A": [[10.535, 0.0, 0.0], [0.0, 10.13, 0.0], [0.0, 0.0, 10.078]], "fractional_positions": {"Zr": "0.9827 0.9925 0.9962; 0.9837 0.9912 0.5020; 0.0173 0.7555 0.7471; 0.0164 0.7593 0.2496; 0.9843 0.4901 0.0006; 0.9836 0.4901 0.4991; 0.0158 0.2573 0.7495; 0.0158 0.2591 0.2493; 0.7613 0.9892 0.7520; 0.7671 0.9917 0.2508; 0.7352 0.7595 0.9989; 0.7349 0.7600 0.5048; 0.7656 0.4904 0.7495; 0.7653 0.4933 0.2501; 0.7341 0.2601 0.0000; 0.7347 0.2572 0.5003; 0.4854 0.9908 0.0019; 0.4829 0.9936 0.5005; 0.5169 0.7571 0.7496; 0.5158 0.7600 0.2509; 0.4837 0.4925 0.0014; 0.4840 0.4933 0.4987; 0.5170 0.2587 0.7510; 0.5175 0.2584 0.2481; 0.2667 0.9915 0.7515; 0.2659 0.9928 0.2477; 0.2314 0.7553 0.9989; 0.2342 0.7599 0.4980; 0.2665 0.4896 0.7484; 0.2642 0.4913 0.2541; 0.2338 0.2586 0.0020; 0.2361 0.2598 0.4975", "O": "0.8783 0.8536 0.6325; 0.8689 0.8545 0.3736; 0.8834 0.8535 0.1151; 0.9346 0.5901 0.8185; 0.8150 0.5854 0.5650; 0.9356 0.5881 0.3148; 0.8132 0.5883 0.0652; 0.8684 0.3544 0.8739; 0.8828 0.3533 0.6245; 0.8665 0.3553 0.3745; 0.8823 0.3560 0.1247; 0.9346 0.0840 0.8117; 0.8129 0.0844 0.5605; 0.9377 0.0872 0.3144; 0.8147 0.0901 0.0674; 0.6191 0.8966 0.8668; 0.6185 0.8959 0.3818; 0.6311 0.8965 0.1251; 0.6905 0.6654 0.8123; 0.5649 0.6678 0.5642; 0.6839 0.6628 0.3124; 0.5599 0.6682 0.0589; 0.6180 0.3975 0.8750; 0.6328 0.3944 0.6244; 0.6126 0.3914 0.3752; 0.6322 0.3982 0.1244; 0.6853 0.1650 0.8164; 0.5681 0.1571 0.5710; 0.6866 0.1607 0.3151; 0.5637 0.1651 0.0635; 0.3671 0.8550 0.8820; 0.3870 0.8571 0.6247; 0.3681 0.8534 0.3655; 0.4379 0.5831 0.8120; 0.3149 0.5904 0.5658; 0.4351 0.5855 0.3143; 0.3169 0.5908 0.0669; 0.3673 0.3536 0.8751; 0.3836 0.3521 0.6154; 0.3803 0.3554 0.1316; 0.4340 0.0882 0.8134; 0.3122 0.0873 0.5659; 0.4334 0.0945 0.3207; 0.3160 0.0850 0.0643; 0.1107 0.8899 0.8736; 0.1338 0.8943 0.6243; 0.1175 0.8978 0.3744; 0.1376 0.8923 0.1240; 0.1874 0.6594 0.8135; 0.0644 0.6625 0.5624; 0.1840 0.6644 0.3166; 0.0637 0.6599 0.0671; 0.1177 0.3936 0.8740; 0.1330 0.3941 0.6240; 0.1185 0.3960 0.3742; 0.1321 0.3955 0.1238; 0.1833 0.1588 0.8180; 0.0639 0.1627 0.5625; 0.1902 0.1690 0.3100; 0.0643 0.1631 0.0646"}}, "notes_on_the_results": {"doubts": ["In LDA the tetragonal phase's gap is under 0.6 eV, where a functional's error in the gap can weigh heavily on the responses.", "In PBEsol and LDA the monoclinic phase's gap is under 0.6 eV, where a functional's error in the gap can weigh heavily on the responses."]}, "run_times": ["one phase's search with PET-MAD, and its r²SCAN+rVV10 relaxations in our DFT code, 3 runs (96 atoms): 53 to 91 s each on 4 vCPUs (AMD EPYC).", "r²SCAN+rVV10 single points in our DFT code with a vacancy on each distinct site, and relaxations with steps from PET-MAD, 12 runs (92 to 95 atoms): 290 to 2,582 s each on 4 vCPUs (AMD EPYC).", "r²SCAN+rVV10 relaxations and responses to fields and strains, for 3 phases, in our DFT code (92 atoms): 205 s on one H200.", "the phases relaxed again in r²SCAN, in our DFT code, with steps from PET-MAD (92 atoms): 305 s on 8 vCPUs (AMD EPYC).", "r²SCAN relaxations and responses to fields and strains, for 3 phases, in our DFT code (92 atoms): 95 s on one H200.", "the phases relaxed again in PBEsol, in our DFT code, with steps from PET-MAD (92 atoms): 325 s on 4 vCPUs (AMD EPYC).", "PBEsol relaxations and responses to fields and strains, for 3 phases, in our DFT code (92 atoms): 90 s on one H200.", "the phases relaxed again in LDA, in our DFT code, with steps from PET-MAD (92 atoms): 343 s on 4 vCPUs (AMD EPYC).", "LDA relaxations and responses to fields and strains, for 3 phases, in our DFT code (92 atoms): 71 s on one H200.", "HSE06 relaxations and responses to fields and strains, for 3 phases, in our DFT code (92 atoms): 415 s on one H200."]}